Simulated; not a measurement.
{"formula": "La2Te", "space_group": "I4/mmm", "property": "relaxed structure and formation energy", "method": {"name": "r²SCAN+rVV10", "program": "dft", "known_error": "On compounds with a large volume per atom in our tests, it missed measured formation enthalpies by 0.06 eV per atom and volumes by 1.7% on average. Its competing phases and elements may have used any of our builds. Put on one zero, their energies agreed within 0.13 meV per atom in nine of ten, but about one magnetic run in fifty ended in another state."}, "notes": ["A learned potential took the relaxation's first steps, and DFT finished it. No distortion of lower symmetry was looked for, except any that an order of spins or orbitals brings, so the crystal may be unstable against one.", "The values with spin–orbit coupling rest on a further run, with no atom moved. All the others leave it out.", "The hull is built from a list of measured and predicted phases of these elements, in the same method. Most of those were relaxed by a learned potential and then loosely by DFT, which in a few left the potential's cell as it was.", "The states at the Fermi level are averaged over about 0.1 eV.", "A label such as La1 counts that element's sites, in the structure's order.", "The formation energy is relative to double hcp La and trigonal Te."], "structure": {"cell": {"a": 4.581, "c": 18.156}, "sites": [["La", "4c", 0, 0.5, 0], ["La", "4e", 0, 0, 0.1791], ["Te", "4e", 0, 0, 0.3617]], "relaxed_in": "r²SCAN+rVV10", "before_relaxation": {"source": "a calculated one from the Alexandria database", "space_group": "I4/mmm", "cell": {"a": 4.619, "c": 18.026}, "sites": [["La", "4c", 0, 0.5, 0], ["La", "4e", 0, 0, 0.1777], ["Te", "4e", 0, 0, 0.3615]]}}, "values": {"formation_energy_eV_per_atom": -1.236, "energy_above_hull_meV_per_atom": 0, "cohesive_energy_eV_per_atom": 4.89, "band_gap_eV": 0.0, "states_at_fermi_level_per_eV_per_atom": 0.88, "unenhanced_sommerfeld_coefficient_mJ_per_K2_per_mol_of_atoms": 2.07, "density_g_per_cm3": 7.07, "volume_Å3_per_atom": 31.76, "magnetic_order": "none", "formation_energy_with_spin_orbit_eV_per_atom": -1.231, "band_gap_with_spin_orbit_eV": 0.0, "states_at_fermi_level_with_spin_orbit_per_eV_per_atom": 0.88, "dimensions_of_bonding": 3, "is_polar": false, "nearest_neighbours_Å": {"La–La": 3.24, "La–Te": 3.32}, "neighbours": {"La1": "8 La (4 at 3.24 and 4 at 3.98 Å) and 4 Te at 3.40 Å", "La2": "5 Te at 3.32 Å and 8 La (4 at 3.98 and 4 at 4.14 Å)", "Te": "9 La (5 at 3.32 and 4 at 3.40 Å)"}, "lowest_mixture_of_other_formulas": [{"formula": "LaTe", "space_group": "Fm-3m", "share_of_atoms": 0.667, "formation_energy_eV_per_atom": -1.842, "structure_is_from": "the Materials Project"}, {"formula": "La", "share_of_atoms": 0.333}], "energy_above_that_mixture_meV_per_atom": -8}, "notes_on_the_results": {"notes": ["Through its 4 Te, La1 shares edges with 10 La, and corners with 12 La (La–Te–La 129 to 138°). Through its 5 Te, La2 shares edges with 12 La, and corners with 16 La (La–Te–La 129 to 154°).", "Another structure of this formula, one built by analogy with a form of Dy₂Te, in space group Pnma, lies 56 meV per atom above the crystal.", "The relaxed crystal is itself among the listed phases, one from Alexandria.", "Weak moments appear on a coarse mesh of k-points, but not on the finest."]}, "run_times": {"relaxation_and_ground_state": ["The learned potential PET-MAD, first guess at the structure, which DFT may not use (6 atoms): 11 s on 4 vCPUs (Intel Xeon).", "r²SCAN+rVV10 single point, 13 runs: from 7 s (6 atoms, 243 k-points, light settings) to 37 s (6 atoms, 243 k-points, spin-polarised, light settings) on 4 vCPUs (AMD EPYC), summing to 4.8 min.", "r²SCAN+rVV10 single point, 4 runs (12 atoms, 100 k-points, spin-polarised, light settings): 10 to 23 s each on 16 vCPUs (AMD EPYC), summing to 66 s.", "r²SCAN+rVV10 relaxation (6 atoms, 243 k-points, spin-polarised, 5 steps): 14 s on 16 vCPUs (AMD EPYC).", "r²SCAN+rVV10 single point with band energies (6 atoms, 243 k-points, bands at 127 k-points): 13 s on 16 vCPUs (AMD EPYC).", "r²SCAN+rVV10 single point with density of states (6 atoms, 147 k-points, 1,176-point k-mesh for the density of states): 32 s on 4 vCPUs (AMD EPYC).", "r²SCAN+rVV10+SOC single point with density of states (6 atoms, 147 k-points, 1,176-point k-mesh for the density of states): 24 s on 16 vCPUs (AMD EPYC).", "Together these used 53 vCPU-minutes."]}}